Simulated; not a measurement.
{"material": "amorphous Sn₅₅Ga₂₈Zn₁₇ oxide", "family": "amorphous oxide semiconductors", "design": {"base": "Sn", "second": "Zn", "second_percent": 17, "third": "Ga", "third_percent": 28, "fourth": null, "fourth_percent": 0}, "nominal_atomic_percent": {"Ga": 10.41, "O": 62.83, "Sn": 20.45, "Zn": 6.32}, "method": "One cell of this glass, which learned potentials quenched from the melt and DFT then relaxed. One cell's values scatter about the glass's. Springs kept the hot anions from pairing. So fast a quench leaves more disorder than a real glass has, and the composition may really crystallise or unmix. VASP then calculated the cells in r²SCAN+rVV10 at one k-point, without spin. A cell counts as relaxed if no force is over 0.15 eV/Å. A learned potential proposes how the ions follow a strain or a field, and directions in which it slides are pinned. That can leave one cell's modulus a fifth too high. The moduli are Voigt's averages, an upper bound. Neighbours are counted within 1.32 times the cation's usual distance to its three nearest anions, and their means are over the cations. The mean bond length averages each kind of bond's median. The formation energy is from the elements' crystals and molecules, whose runs had their own cutoff and k-meshes, with no correction. The electrons' responses are plain r²SCAN's. The spectrum is of independent electrons on a finer mesh, with the empty bands raised by HSE06's shift. Tauc's line is fitted where α is 30,000 to 200,000 per cm, and no gap is given where it ends well below the cells' lowest transitions. The index is at 633 nm, from ε∞ in a finite field, with that spectrum's dispersion.", "check_against_measurements": {"summary": "Against measurements on dense films and bulk glasses of oxides and oxynitrides, this method's mean error, and its root-mean-square error in a change, were: density 1% low and 5% (45 cases); Young's modulus 18% low and 21% (29 cases); index 1% high and 3% (34 cases); dielectric constant κ 3% low and 37% (76 cases); Tauc gap 13% low and 23% (31 cases, and 1 with no value). Over amorphous materials of all sorts, they were 1% high and 2% for 50 bond lengths, and 1% high and 13% for 53 coordination numbers. No formation energy or thermal conductivity was compared.", "properties": {"density": {"bar": "met", "least_change_taken_as_resolved": "12%"}, "Young's modulus": {"bar": "missed, with an error in a change of 21% (23% among films), against a bar of 11% and 64% for predicting no change", "least_change_taken_as_resolved": "26%"}, "refractive index": {"bar": "missed, with an error in a change of 4.1% among films, against a bar of 3.5% and 19% for predicting no change", "least_change_taken_as_resolved": "7%"}, "dielectric constant κ": {"bar": "missed, with an error in a change of 37% (45% among films), against a bar of 15% and 90% for predicting no change", "least_change_taken_as_resolved": "57%"}, "mean bond length": {"bar": "missed, with an error in a change of 2.7% among films, against a bar of 2% and 22% for predicting no change", "least_change_taken_as_resolved": "4%"}, "mean coordination number": {"bar": "missed, with an error in a change of 13% (15% among films), against a bar of 10% and 69% for predicting no change", "least_change_taken_as_resolved": "17%"}}}, "atoms_in_the_cell": {"Ga": 10, "O": 61, "Sn": 20, "Zn": 6}, "density_g_per_cm3": 6.545, "youngs_modulus_gpa": 139.645, "mean_coordination": 5.556, "mean_bond_length_angstrom": 2.032, "formation_energy_ev_per_atom": -1.822, "bulk_modulus_gpa": 126.194, "shear_modulus_gpa": 53.074, "failures": [], "structure_from_the_learned_potential": {"cubic_cell_side_angstrom": 10.413, "positions_angstrom": {"Ga": [[5.345, 1.131, 1.136], [9.606, 0.302, 4.629], [2.991, 1.301, 9.182], [8.595, 0.365, 1.529], [7.806, 3.126, 0.425], [4.173, 7.135, 4.57], [9.822, 5.231, 0.671], [5.363, 5.671, 10.377], [5.381, 5.288, 6.23], [1.88, 1.53, 5.407]], "O": [[6.534, 4.236, 7.152], [3.488, 0.623, 5.468], [3.991, 4.658, 7.229], [4.041, 4.474, 9.942], [9.27, 9.596, 0.241], [9.708, 1.049, 8.702], [2.861, 5.878, 4.866], [5.325, 4.956, 4.382], [9.082, 3.848, 7.238], [1.243, 5.476, 10.375], [8.791, 8.955, 4.857], [4.329, 7.448, 0.202], [5.956, 2.198, 5.255], [3.256, 4.865, 2.321], [2.074, 7.395, 2.64], [10.055, 1.583, 1.329], [5.416, 7.135, 6.023], [8.733, 1.156, 6.047], [8.408, 4.241, 1.797], [6.639, 1.652, 7.776], [0.225, 8.569, 8.119], [1.915, 0.17, 8.19], [6.005, 6.343, 8.716], [2.049, 0.247, 0.332], [8.447, 1.138, 3.319], [0.665, 4.551, 4.923], [2.481, 9.933, 2.832], [2.933, 3.099, 4.761], [3.126, 8.579, 5.181], [4.424, 9.687, 7.853], [8.218, 3.959, 4.429], [1.75, 2.74, 9.558], [9.403, 3.669, 9.972], [8.267, 6.507, 6.506], [7.479, 9.272, 2.294], [9.384, 6.304, 9.299], [2.806, 7.466, 8.096], [1.335, 2.659, 6.821], [4.552, 1.842, 10.085], [7.195, 1.406, 0.746], [4.998, 1.217, 2.965], [7.18, 8.989, 7.551], [5.863, 3.551, 2.183], [3.941, 2.051, 7.672], [0.885, 7.617, 5.842], [10.323, 9.498, 2.972], [2.835, 2.4, 1.894], [0.882, 5.362, 7.443], [1.327, 8.236, 0.028], [4.679, 9.794, 1.031], [4.705, 8.138, 3.127], [6.277, 6.2, 1.49], [0.601, 1.693, 3.949], [10.249, 6.664, 3.821], [6.641, 4.104, 9.794], [6.005, 9.837, 5.178], [0.584, 4.273, 2.028], [9.124, 6.871, 1.354], [6.773, 8.58, 10.147], [0.957, 10.19, 5.533], [7.372, 6.902, 3.863]], "Sn": [[2.413, 3.99, 0.647], [5.139, 0.758, 6.593], [2.904, 8.661, 1.147], [10.04, 6.021, 5.834], [1.345, 8.613, 4.12], [4.298, 3.249, 3.344], [5.922, 8.214, 1.519], [7.691, 2.883, 6.1], [1.356, 1.068, 2.125], [2.297, 4.392, 6.245], [0.455, 9.986, 9.559], [7.196, 8.139, 5.712], [6.976, 5.006, 3.09], [5.494, 8.248, 8.635], [2.093, 8.955, 6.98], [1.049, 6.829, 8.916], [0.024, 2.895, 8.397], [1.558, 5.507, 3.291], [5.225, 3.255, 8.615], [8.902, 7.956, 2.987]], "Zn": [[6.696, 0.874, 3.95], [8.57, 7.856, 10.117], [4.218, 9.999, 3.935], [8.156, 0.275, 7.783], [9.547, 3.03, 3.102], [7.944, 5.379, 8.25]]}}, "structure_relaxed_by_dft": {"cubic_cell_side_angstrom": 10.404, "positions_angstrom": {"Ga": [[5.336, 1.121, 1.129], [9.606, 0.309, 4.629], [2.987, 1.298, 9.164], [8.594, 0.368, 1.521], [7.795, 3.133, 0.439], [4.19, 7.083, 4.548], [9.81, 5.232, 0.668], [5.35, 5.667, 10.377], [5.384, 5.314, 6.26], [1.883, 1.521, 5.41]], "O": [[6.531, 4.234, 7.158], [3.485, 0.605, 5.466], [3.987, 4.66, 7.239], [4.029, 4.461, 9.947], [9.262, 9.593, 0.224], [9.712, 1.054, 8.684], [2.838, 5.863, 4.876], [5.304, 5.015, 4.387], [9.089, 3.867, 7.212], [1.251, 5.477, 10.372], [8.785, 8.959, 4.845], [4.321, 7.424, 0.202], [5.945, 2.222, 5.239], [3.261, 4.855, 2.333], [2.063, 7.367, 2.63], [10.057, 1.592, 1.322], [5.41, 7.16, 6.039], [8.724, 1.166, 6.044], [8.407, 4.249, 1.812], [6.636, 1.661, 7.77], [0.221, 8.554, 8.109], [1.919, 0.154, 8.169], [5.991, 6.336, 8.695], [2.051, 0.253, 0.324], [8.448, 1.152, 3.314], [0.659, 4.513, 4.919], [2.477, 9.912, 2.831], [2.939, 3.09, 4.768], [3.124, 8.539, 5.172], [4.424, 9.695, 7.85], [8.213, 3.99, 4.446], [1.745, 2.745, 9.551], [9.388, 3.669, 9.958], [8.246, 6.509, 6.504], [7.474, 9.272, 2.289], [9.377, 6.297, 9.289], [2.811, 7.458, 8.081], [1.338, 2.647, 6.824], [4.555, 1.842, 10.065], [7.189, 1.404, 0.744], [4.991, 1.207, 2.962], [7.175, 8.988, 7.548], [5.874, 3.553, 2.205], [3.933, 2.061, 7.65], [0.854, 7.591, 5.829], [10.32, 9.482, 2.956], [2.844, 2.391, 1.899], [0.885, 5.343, 7.449], [1.338, 8.232, 0.022], [4.671, 9.774, 1.018], [4.693, 8.122, 3.108], [6.285, 6.197, 1.496], [0.61, 1.689, 3.943], [10.213, 6.619, 3.809], [6.628, 4.114, 9.797], [6.009, 9.841, 5.166], [0.594, 4.252, 2.023], [9.12, 6.88, 1.343], [6.763, 8.575, 10.129], [0.955, 10.171, 5.524], [7.354, 6.921, 3.865]], "Sn": [[2.405, 3.983, 0.658], [5.139, 0.767, 6.584], [2.908, 8.638, 1.159], [10.008, 5.975, 5.829], [1.344, 8.587, 4.112], [4.302, 3.24, 3.351], [5.926, 8.206, 1.513], [7.684, 2.891, 6.099], [1.363, 1.061, 2.119], [2.298, 4.381, 6.25], [0.462, 9.98, 9.541], [7.196, 8.147, 5.708], [6.973, 5.02, 3.104], [5.483, 8.242, 8.618], [2.086, 8.935, 6.956], [1.053, 6.821, 8.909], [0.025, 2.906, 8.387], [1.551, 5.486, 3.298], [5.209, 3.264, 8.608], [8.898, 7.949, 2.984]], "Zn": [[6.692, 0.888, 3.934], [8.562, 7.857, 10.087], [4.215, 9.968, 3.943], [8.154, 0.28, 7.787], [9.552, 3.032, 3.106], [7.923, 5.383, 8.261]]}}, "run_times": ["melt and quench on the learned potential PET-MAD-S 1.6 (with VASP's single points, to correct its pressure), 6 runs (97 to 99 atoms): 2,902 to 4,936 s each on 16 vCPUs (AMD EPYC).", "r²SCAN+rVV10 relaxation in VASP, 6 runs (97 to 99 atoms): 666 to 4,333 s each on 16 vCPUs (AMD EPYC, Intel Xeon).", "r²SCAN response to a field in VASP, 4 runs (97 to 99 atoms): 1,375 to 3,511 s each on 16 vCPUs (AMD EPYC, Intel Xeon).", "r²SCAN+rVV10 force constants in VASP, 4 runs (97 to 99 atoms): 1,899 to 2,273 s each on 16 vCPUs (AMD EPYC, Intel Xeon).", "r²SCAN+rVV10 elastic constants in VASP, 6 runs (97 to 99 atoms): 2,194 to 2,987 s each on 16 vCPUs (AMD EPYC, Intel Xeon).", "HSE06 levels in VASP, 4 runs (97 to 99 atoms): 332 to 395 s each on 16 vCPUs (AMD EPYC).", "r²SCAN optical spectrum in VASP, 4 runs (97 to 99 atoms): 1,286 to 2,469 s each on 16 vCPUs (AMD EPYC, Intel Xeon)."]}